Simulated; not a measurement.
{"material": "amorphous Sn₂₉Zn₂₉In₂₈Ge₁₄ oxide", "nominal_atomic_percent": {"Ge": 5.45, "In": 10.89, "O": 61.09, "Sn": 11.28, "Zn": 11.28}, "how_its_cells_were_made": "The learned potential PET-MAD-S 1.6 cooled 6 melts of about 101 atoms (starting temperature 3100 to 4000 K) at 68 to 88 K/ps, with its pressure corrected to DFT's, to 45% of their starting temperature, and then to 300 K in a few ps. VASP, in r²SCAN+rVV10 without spin, then relaxed each glass's atoms and volume at 0 K. Springs kept the hot anions from pairing. So fast a quench leaves more disorder than a real glass has, and the composition may really crystallise or unmix.", "cell": "Number 6 of 6. One cell's values scatter about the glass's.", "atoms_in_the_cell": {"Ge": 6, "In": 12, "O": 64, "Sn": 11, "Zn": 12}, "structure": {"method": "A learned potential's quench, last relaxed in r²SCAN+rVV10 by our DFT code.", "cubic_cell_side_angstrom": 11.081, "positions_angstrom": {"Ge": [[6.16, 8.14, 0.51], [10.83, 4.88, 7.48], [5.97, 7.09, 5.84], [2.67, 1.51, 6.51], [3.33, 4.94, 3.69], [10.08, 7.84, 8.64]], "In": [[0.49, 9.88, 6.27], [8.51, 0.61, 5.33], [4.51, 2.89, 9.54], [3.39, 4.86, 7.21], [4.84, 9.99, 5.64], [2.05, 10.04, 2.37], [7.83, 3.61, 8.04], [6.36, 10.56, 2.27], [4.39, 10.22, 9.87], [6.16, 3.7, 4.96], [10.69, 6.41, 4.19], [4.08, 4.88, 0.82]], "O": [[8.09, 10.77, 3.45], [8.41, 3.28, 1.35], [2.6, 8.29, 3.25], [8.0, 2.74, 5.18], [7.46, 5.29, 9.24], [3.87, 6.15, 2.5], [1.75, 8.73, 0.86], [0.45, 8.02, 5.13], [8.84, 0.63, 0.68], [2.26, 1.9, 4.85], [8.11, 2.65, 9.81], [11.08, 4.9, 5.73], [4.5, 7.53, 4.96], [0.41, 2.3, 10.47], [10.98, 3.08, 3.22], [5.67, 3.68, 0.22], [9.73, 3.51, 7.32], [5.05, 9.65, 7.85], [6.01, 3.27, 7.15], [1.18, 4.58, 8.43], [10.4, 4.82, 0.05], [8.96, 7.63, 3.73], [1.91, 5.75, 4.28], [4.29, 4.93, 9.14], [5.64, 2.08, 3.6], [4.19, 4.53, 5.19], [4.82, 10.09, 3.57], [5.44, 6.5, 0.15], [3.35, 3.61, 2.57], [2.44, 0.94, 2.2], [3.18, 8.5, 9.5], [8.86, 8.58, 7.61], [6.3, 7.65, 2.37], [9.88, 6.22, 7.97], [4.87, 9.39, 0.71], [5.32, 1.05, 9.3], [6.33, 8.2, 9.64], [2.87, 3.12, 10.79], [1.38, 0.56, 7.3], [2.44, 11.08, 10.16], [6.64, 8.69, 5.99], [0.34, 10.54, 3.42], [0.46, 8.8, 8.08], [2.54, 6.69, 6.93], [6.06, 1.09, 1.02], [10.91, 10.44, 10.08], [9.7, 9.97, 5.42], [6.94, 5.89, 5.07], [8.34, 6.15, 1.13], [0.31, 7.3, 10.07], [2.23, 5.64, 0.27], [7.83, 10.61, 9.43], [9.19, 4.97, 3.71], [9.07, 8.03, 10.17], [0.14, 6.35, 2.16], [7.44, 9.32, 0.88], [10.04, 8.93, 1.46], [6.38, 4.58, 2.92], [7.06, 0.1, 6.71], [2.71, 9.36, 6.07], [4.26, 0.82, 6.24], [5.31, 6.5, 7.34], [10.42, 1.53, 5.36], [3.12, 2.81, 7.64]], "Sn": [[10.12, 6.99, 0.6], [1.15, 4.26, 10.43], [2.39, 7.56, 5.12], [9.66, 9.5, 3.42], [6.52, 2.82, 1.89], [9.1, 9.96, 10.94], [5.79, 6.29, 9.27], [7.15, 9.48, 7.93], [7.61, 6.22, 3.04], [9.9, 3.39, 4.93], [1.37, 9.09, 10.04]], "Zn": [[4.55, 8.09, 3.01], [3.69, 1.84, 3.43], [3.42, 8.28, 7.68], [1.99, 6.98, 1.72], [0.81, 0.83, 9.16], [10.1, 4.23, 1.98], [9.62, 2.18, 11.05], [7.97, 4.54, 10.96], [2.16, 1.47, 0.41], [5.75, 1.33, 7.37], [0.64, 1.37, 3.76], [7.13, 1.06, 10.43]]}}, "density": {"method": "The volume that VASP's r²SCAN+rVV10 gave after the learned potential's quench.", "known_error": "It was 4% from the measured density (root mean square) in 45 oxide glasses and dense films.", "g_per_cm3": 6.01}, "thermal_conductivity": {"method": "Calculated by the harmonic theory of Allen and Feldman, in r²SCAN+rVV10 without spin, by our plane-wave PAW DFT code. That relaxed the cell's atoms again at its volume, to 0.003 eV/Å, and found its force constants by perturbation theory, at 500 eV and Γ. They were interpolated to 4×4×4 wavevectors, with the long-ranged forces of the Born charges. A mode's diffusivity sums its couplings to the others by the heat flux, and we gave that sum's delta function a Gaussian's standard deviation of 0.96 meV, which is four spacings of the lower half of the modes. The modes have Bose–Einstein statistics, and the structure is frozen at every temperature. Anharmonicity, the long free paths of sound waves, any electrons' heat and a film's interfaces are left out.", "known_error": "It usually reads low, and it failed its check on films. For about 55 bulk oxide glasses at room temperature, it gave a median 0.8 of the measured value, and 0.65 to 1.1 for eight in ten. About a quarter of those were measured as diffusivities, which we multiplied by our own heat capacities. For 19 oxide and nitride films the median was 0.8 too, but that range was 0.5 to 1.6, and it predicted the changes between one laboratory's films no better than assuming none. In–Zn and In–Ga–Zn oxides read 0.45 to 0.75, and no oxide of Hf or Zr could be checked. Other temperatures are nearly unchecked, and the cold values can be much lower still, as Si₃N₄'s was at 100 K.", "cautions": ["Some of these results are doubtful; see the notes after them."], "at_300_k_w_per_m_k": 0.716, "along_x_y_and_z_at_300_k_w_per_m_k": [0.696, 0.733, 0.719], "by_temperature_w_per_m_k": {"100 K": 0.42, "150 K": 0.539, "200 K": 0.62, "250 K": 0.677, "300 K": 0.716, "400 K": 0.764, "500 K": 0.791, "600 K": 0.806}, "notes_on_the_results": {"cautions": ["In this cell, some interpolated modes away from Γ are imaginary, and are left out."]}}, "dielectric_response": {"method": "Perturbation theory in r²SCAN+rVV10 by our DFT code, on a shifted 2×2×2 mesh, with the ions' part from the harmonic modes at Γ. One soft mode can dominate that part in a cell.", "known_error": "These weren't themselves checked against measurements. In 356 oxide cells both constants were a median 2% above those of a method in VASP, whose static constant erred by about 25% against measured oxides. That one was 1.6 to 1.8 times too high for five of nine films with much La or Zr, and only 0.4 to 0.6 of the four highest measured constants, those of Nb₂O₅, SrTa₂O₆, LaLuO₃ and a bismuth borate.", "electronic_dielectric_constant": 4.08, "static_dielectric_constant": 16.5, "mean_born_charges_e": {"Ge": 3.46, "In": 3.28, "O": -2.02, "Sn": 3.93, "Zn": 2.16}}, "run_times": ["r²SCAN+rVV10 relaxation, perturbation theory with a field and Allen–Feldman sums in our DFT code (105 atoms): 867 s on 16 vCPUs (AMD EPYC)."]}